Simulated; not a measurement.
{"formula": "Ba2HfTiO6", "space_group": "P4mm", "property": "point defect", "of": {"defect": "Ti on Hf's site"}, "method": {"name": "HSE06 supercell at one k-point, with the atoms held where r²SCAN left them after a search in PBEsol, and corrected for its size", "program": "VASP 6.6.1, with our DFT code for the band gap and the permittivities, and pydefect 0.10.1 for the correction", "known_error": "This sort of defect wasn't checked systematically, but donors' levels deeper than 0.1 eV were 0.3 eV from measured ones on average, and anion vacancies' 0.5 eV; it binds localised holes less deeply than our study in r²SCAN, by up to 2 eV in the widest gaps."}, "notes": ["Charges from +2 to −2 were calculated, in a supercell of 80 atoms whose images lie 11.5 Å apart. There, at one mean-value k-point, away from Γ, VASP relaxed 18 defect structures with PBEsol, and then, with r²SCAN, the best at each charge that the defect held. A relaxation stops, often at its first step in the second functional, once it is predicted to gain under 4 meV more in the first or 8 meV in the second, and that gain is counted. One that runs out of steps may have up to 50 meV left. The size correction (after Kumagai and Oba) uses a static permittivity of 24 to 56 by axis.", "Where Ti has a partly filled d or f shell, its levels are less sure, since its structures and spins come from semilocal functionals, and a hybrid too can misplace such a shell.", "An electron that might trap itself beside it wasn't sought. This Ti has no valence electron left to give once the defect's charge is 0, so at +2 the further holes are on the host's atoms. Only the nearest neighbours are listed, so longer bonds may be left out.", "The remaining notes are on the crystal's structure and ground state.", "The gap in r²SCAN is typically 20 to 30% too narrow, by our tests."], "caution": "Some of these results are doubtful; see the notes after them.", "structure": {"cell": {"a": 5.75, "c": 4.173}, "sites": [["Ba", "2c", 0.5, 0, 0], ["Hf", "1a", 0, 0, 0.4912], ["Ti", "1b", 0.5, 0.5, 0.529], ["O", "1a", 0, 0, 0.9874], ["O", "1b", 0.5, 0.5, 0.9613], ["O", "4d", 0.257, 0.257, 0.4826]], "relaxed_in": "r²SCAN", "starting_structure": "a calculated one, made by putting other elements into a structure from the Materials Project or the Crystallography Open Database and relaxing it with the learned potential PET-OMat"}, "values": {"host_band_gap_eV": 4.05, "stable_charges": [2, 0, -1], "further_charges_may_be_stable": true, "transition_levels": [{"charges": "+2/0", "above_valence_band_eV": 0.38, "below_conduction_band_eV": 3.68}, {"charges": "0/-1", "above_valence_band_eV": 3.62, "below_conduction_band_eV": 0.44}]}, "ground_state": {"method": "r²SCAN", "program": "our DFT code", "energy_above_hull_meV_per_atom": 2, "magnetic_order": "none"}, "notes_on_the_results": {"notes": ["VASP then ran HSE06 on five of the defect's structures and on the perfect cell, with the atoms held. Those are the states that were stable in r²SCAN or might become so, with any other spin that lay lowest in PBEsol but that neither of the two could hold, and the hybrid hasn't tested any other charge. The valence-band top is the perfect cell's highest level, moved by r²SCAN's step from its k-point to the true top, and the gap of 4.1 eV is HSE06's by our DFT code. These values leave out spin–orbit coupling, which hardly changes the ground state's gap.", "As the Fermi level rises through the gap, the defect's charge goes from +2 to 0, then −1. (+2/0) lies 0.38 eV above the valence-band top and 3.68 eV below the conduction-band bottom. It takes more than one electron at once, but there the charge +1 lies 0.01 eV higher, so near that a negative U isn't shown. (0/−1) lies 3.62 eV above the valence-band top and 0.44 eV below the conduction-band bottom.", "Counting from the valence-band top, the study from r²SCAN's energies, in the same gap, has (+1/0) at 0.45 eV; (0/−1) at 3.54 eV. That study's energy at a charge of +1 isn't plain r²SCAN's, whose self-interaction tends to spread a carrier. The trapped hole's energy is taken from its orbital, as calculated in the same structure without that carrier.", "At a charge of 0, it has 6 O at 1.88 to 2.16 Å, where Hf had 6 O at 2.07 to 2.10 Å. At a charge of −1, with one unpaired electron and 63% of the atoms' spin on one Ti, it has 6 O at 2.00 to 2.08 Å, where Hf had 6 O at 2.07 to 2.10 Å. At a charge of +2, it has 6 O at 1.84 to 2.17 Å, where Hf had 6 O at 2.07 to 2.10 Å, and lies 0.3 Å off the site, and one O atom has moved 1.3 Å off its site, and two O have formed a bond of 1.50 Å.", "At a charge of −1, HSE06 leaves a force of 1.1 eV/Å, net of any in the perfect cell, on an atom, so that state might gain up to some tenths of an eV by relaxing. With self-interaction taken out, the study in r²SCAN traps a hole 0.45 eV from the valence-band top, at a charge of +1. Methods can differ by half an eV or more on such a carrier, even on one structure.", "In the study in r²SCAN, the last hole at a charge of +2 is bound hardly more deeply, if at all, than one that traps itself in the perfect crystal, which gains 0.26 eV with its self-interaction avoided. So it may belong or pass to the host, and that charge may not be stable. In such a compound of Ti, HSE06's gap may be too wide as well as too narrow, and the levels' depths err with it."]}, "run_times": {"this_property": ["Our DFT code, r²SCAN single point (10 atoms, 72 k-points): 6 s on 4 vCPUs (AMD EPYC 9R45).", "Our DFT code, HSE06 single point with band energies (10 atoms, 64 k-points, bands at 1 k-point): 40 s on 16 vCPUs (AMD EPYC).", "Our DFT code, r²SCAN single point with band energies (10 atoms, 175 k-points, bands at 4 k-points): 6 s on 4 vCPUs (AMD EPYC 9R45).", "Our DFT code, r²SCAN DFPT Γ-point phonons, permittivity and Born charges with their ground state (10 atoms, 175 k-points, further k-points of its own for the field's response): 68 s on 4 vCPUs (AMD EPYC 9R45).", "pydefect, finite-size charge corrections, 27 runs: 2 to 4 s each on 4 vCPUs (AMD EPYC), summing to 57 s.", "Its runs, timed or not, include those on the perfect crystal, and the semilocal search for the defect's structures."]}}